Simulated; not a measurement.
{"formula": "TlCuS2", "space_group": "I-42d", "property": "surface energy and work function", "of": {"face": "(0 0 1)", "terminations": ["TlCu, with 2 S at 1.41 Å beneath it as cut", "2 S, with TlCu at 1.41 Å beneath it as cut"]}, "method": {"name": "r²SCAN on a slab", "program": "dft", "known_error": "In our r²SCAN tests, work functions were 0.2 eV too low on average and up to 0.7 (37 faces of 16 crystals), and five elements' mean surface energies within 21% of measurement; compounds' are untested."}, "notes": ["The surface stress is rough: in our test on one face of a metal, it went from 0.8 to 1.9 N/m with the mesh and the thickness.", "The cut breaks 6.3 Cu–S (2.30 Å) and 6.3 Tl–S (2.60 Å) bonds per nm², for the two new faces together.", "The slab's two sides differ, so its energy and stress are their means, and any pair of numbers is in the order of the terminations.", "The slab is bare and stoichiometric. A learned potential (PET-OMat) chose its cut and starting positions, from which r²SCAN relaxed it, with its middle held. A reconstruction may have been missed, and no other thickness was tried.", "The values leave out spin–orbit coupling.", "The remaining notes are on the crystal's structure and ground state.", "r²SCAN puts Cu's and Ag's filled d levels too high, so such a compound's gap is typically 0.6 to 1.1 eV too narrow, and can close."], "caution": "Some of these results are doubtful; see the notes after them.", "structure": {"cell": {"a": 5.626, "c": 11.261}, "sites": [["Tl", "4a", 0, 0, 0], ["Cu", "4b", 0, 0, 0.5], ["S", "8d", 0.2966, 0.25, 0.125]], "relaxed_in": "r²SCAN", "starting_structure": "a measured one from the Crystallography Open Database", "slab": {"atoms": 24, "thickness_A": 16.9, "surface_cell": {"a": 5.63, "b": 5.63, "gamma": 90.0}}}, "values": {"mean_surface_energy_J_per_m2": 0.41, "work_function_eV": [3.58, 5.53], "mean_tensile_surface_stress_averaged_over_directions_N_per_m": 0.3, "outer_atoms_move_out_from_slab_middle_A": [{"Tl": 0.35, "Cu": -1.13}, {"S": {"least": 0.0, "greatest": 0.32}}]}, "ground_state": {"method": "r²SCAN", "program": "dft", "energy_above_hull_meV_per_atom": 1, "magnetic_order": "none"}, "notes_on_the_results": {"notes": ["Relaxing forms new S–S bonds of 2.04 Å.", "It moves Tl atoms by up to 1.5 Å, so the values are of a face that has rearranged, and may no longer end as it was cut.", "Another cut of this face gives 0.49 J/m², as the mean of its two sides."]}, "run_times": {"this_property": ["The learned potential PET-OMat, first guess at the structure, which DFT may not use (8 atoms): 9 s on 4 vCPUs (AMD EPYC).", "The learned potential PET-OMat, screening and relaxations of candidate slabs, 4 runs (at most 112 atoms): from 29 s (1 face) to 6.5 min (13 faces) on 16 vCPUs, summing to 9.2 min.", "r²SCAN relaxation in a fixed cell, 5 runs (cell with vacuum): from 43 s (24 atoms, 36 k-points, 5 steps) to 3.0 min (48 atoms, 21 k-points, 7 steps) on 16 vCPUs, summing to 10 min.", "r²SCAN single point, 7 runs: from 31 s (24 atoms, 64 k-points, cell with vacuum) to 3.7 min (48 atoms, 50 k-points, cell with vacuum) on 16 vCPUs, summing to 13 min.", "r²SCAN single point, 2 runs (8 atoms): 1.8 min (1,088 k-points) and 1.8 min (1,200 k-points) on 4 vCPUs (Intel Xeon).", "r²SCAN single point with band energies (48 atoms, 50 k-points, bands at 18 k-points, cell with vacuum): 1.7 min on 16 vCPUs (Intel Xeon).", "Together these used 9.4 vCPU-hours.", "These runs were for 5 cuts of its faces together."]}}